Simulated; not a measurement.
{"material": "amorphous SiO₂/largely crystalline HfO₂ with an oxide layer of 75% Li and 25% Ca", "family": "dipole layers between amorphous silica and largely crystalline hafnia", "design": {"dopant": "Li", "codopant": "Ca", "share": 25}, "added_cations_1e14_per_cm2": {"Ca": 1.81, "Li": 5.44}, "method": "Learned potentials made this structure. NEP89 quenched the two films, and PET-MAD relaxed them, and then, with every mass set to 25 u, melted the middle of the stack at 5000 K, held it at 3200 K for 4.5 ps, cooled it to 1400 K in 9 ps and then to 100 K, and relaxed it. r²SCAN at 500 eV (PAW, Γ point, dipole correction) then relaxed it for up to 12 steps, towards 0.12 eV/Å. Atoms tagged 0 stayed where the potentials put them, and those tagged 2 moved as one body. The undoped stacks' and crystalline oxides' values were calculated beforehand in the DFT code, with the same PAW files. A threshold shift is the vacuum step of a blank, which is the same stack with a layer of HfO₂, less this stack's.", "check_against_measurements": "This method missed its check: for six elements, differences between mean shifts were 0.32 V off, where 0.25 was allowed and predicting no change gives 0.44. That supports a large change's direction, and not its size. The other quantities are unchecked. No measured shift was compared for Ca. No measured shift was compared for Li.", "limits": "There is no silicon channel, gate metal or fixed charge, and the layer was put at the interface by hand. The potentials have no explicit long-range electrostatics. PET-MAD's energies favour large dipoles more than r²SCAN's do, so it probably exaggerates differences between layers. The slab's free faces can set its gap. The melt's height is fixed by an assumed volume for each oxide, which the added thickness mostly repeats.", "note": "This is one small glass. Its step scatters from glass to glass by 0.6 to 1.2 V, depending on the layer, so only the mean of many is a prediction. A state's shares are as the DFT code divides it among the atoms, and another division would give other shares.", "zero_of_the_shifts": "The blank only adds HfO₂ to HfO₂, which should shift nothing, yet its vacuum step lies 0.26 ± 0.05 V from that of the stack with no layer, for an unknown cause. So the zero of these shifts is unsure by about that much, and those from the blank were mostly more negative than the measured ones.", "threshold_shift_of_all_cells_V": {"mean": -0.872, "standard_error": 0.086, "cells": 127, "mean_from_the_stack_with_no_layer": -0.613}, "r2SCAN": {"vacuum_step_hafnia_less_silica_eV": -2.23, "slab_gap_eV": 2.94, "highest_filled_state_shares": {"Si": 0.04, "O": 0.94, "Hf": 0.0, "Li": 0.0, "Ca": 0.02}, "lowest_empty_state_shares": {"Si": 0.0, "O": 0.39, "Hf": 0.61, "Li": 0.0, "Ca": 0.0}, "threshold_shift_V": 1.609, "largest_force_left_eV_per_angstrom": 0.048, "dopants": {"Ca": {"effective_coordination_number": 4.56, "oxygen_bond_angstrom": 2.327, "share_of_its_oxygens_on_Si": 0.9, "share_of_its_oxygens_on_Hf": 0.3}, "Li": {"effective_coordination_number": 3.43, "oxygen_bond_angstrom": 1.991, "share_of_its_oxygens_on_Si": 0.64, "share_of_its_oxygens_on_Hf": 0.68}}, "Si_O_Si_bridges": 42, "oxygens_on_one_Si": 13, "O_O_bonds": 0}, "structure_from_the_learned_potentials": {"cell_angstrom": [10.5, 10.5, 28.0], "elements": "Si O O Si Si O O O O Si O O O Si O Si O Si O O O O Si O Si Si Si Si O O Si O O O Si Si Si Si O O O O Si O O O Si O O O O O O O O Si O O O O O O O O O Si O Si O Si O Si O O O Hf O O Hf O Hf Hf Hf O O Hf Hf O Hf O O O Hf O Hf O O O O O Hf Hf O O Hf O Hf O O O O O O Hf Hf O O Hf O O O O O Hf O Hf O O O Hf O Hf O O O Hf Hf O O Hf O O O O O Li O Ca O O Li Li Li O Ca Li Li", "tags": "0111101011101010110111000111001100110100100001010011111111011110001000012122112121212112222112111121222122111121111221221211222222122112121121211111111111111", "positions_angstrom": [[6.169, 8.598, 8.565], [0.477, 9.87, 12.482], [10.108, 3.22, 9.763], [0.229, 8.395, 11.829], [7.771, 10.28, 14.901], [3.147, 6.063, 6.806], [2.993, 5.528, 11.106], [7.966, 6.501, 6.062], [5.366, 8.11, 9.841], [1.161, 10.491, 13.81], [10.17, 7.485, 13.062], [3.481, 0.656, 8.226], [5.913, 5.012, 11.014], [1.668, 5.991, 7.496], [1.796, 3.787, 14.639], [1.436, 3.488, 6.197], [4.781, 7.002, 12.043], [3.751, 0.312, 12.423], [7.749, 8.847, 8.756], [6.145, 3.875, 14.871], [5.08, 1.429, 10.23], [1.618, 7.729, 11.338], [9.06, 3.06, 6.542], [9.16, 4.525, 7.187], [2.323, 1.757, 8.413], [10.078, 4.072, 11.115], [4.47, 5.347, 11.784], [1.723, 6.316, 10.542], [2.502, 4.258, 5.184], [5.231, 5.897, 5.406], [8.66, 7.725, 9.573], [7.879, 0.842, 13.725], [0.892, 1.212, 8.935], [1.892, 6.64, 8.976], [7.353, 5.513, 11.524], [0.404, 3.102, 14.057], [6.396, 6.218, 6.55], [5.307, 8.385, 11.442], [6.425, 4.864, 7.487], [9.197, 1.808, 7.576], [6.181, 10.048, 15.393], [5.918, 7.503, 7.406], [6.14, 3.351, 6.91], [2.119, 2.193, 6.861], [5.834, 2.175, 7.98], [2.977, 2.878, 9.425], [3.899, 4.96, 5.833], [9.537, 3.561, 14.822], [10.445, 3.09, 5.602], [4.702, 3.563, 6.161], [3.851, 4.261, 16.773], [4.92, 1.103, 13.176], [0.368, 5.471, 10.823], [8.505, 4.39, 11.482], [4.124, 9.495, 11.621], [3.791, 2.406, 10.746], [4.169, 3.548, 11.794], [8.885, 0.944, 10.047], [7.493, 2.953, 6.028], [4.471, 5.204, 13.515], [7.846, 6.792, 10.66], [9.749, 8.464, 10.529], [0.255, 3.427, 12.45], [9.209, 6.753, 8.394], [0.376, 6.528, 6.575], [5.028, 0.92, 8.644], [6.675, 8.981, 12.027], [9.854, 1.72, 9.058], [5.696, 10.062, 8.144], [9.309, 6.097, 6.945], [1.32, 4.409, 7.557], [5.97, 5.372, 14.253], [7.345, 10.096, 20.998], [8.517, 0.469, 16.203], [2.092, 2.361, 22.764], [5.596, 3.732, 21.289], [9.032, 6.213, 15.538], [3.79, 8.432, 17.051], [3.847, 6.316, 22.392], [10.449, 5.631, 17.836], [2.095, 3.731, 21.291], [5.442, 9.85, 17.244], [9.094, 8.982, 21.291], [2.786, 10.422, 13.692], [5.598, 5.17, 22.815], [7.358, 2.273, 18.699], [0.484, 7.254, 18.744], [7.344, 7.57, 20.807], [0.347, 6.317, 22.392], [0.342, 7.569, 20.807], [9.095, 7.612, 22.765], [5.512, 8.718, 19.144], [10.379, 7.517, 15.073], [5.597, 10.421, 22.814], [1.875, 4.732, 16.948], [2.057, 8.739, 19.029], [9.124, 8.351, 19.174], [8.487, 8.8, 14.734], [2.092, 7.611, 22.767], [2.29, 6.158, 18.44], [2.094, 8.981, 21.293], [7.347, 6.317, 22.391], [3.84, 7.569, 20.808], [8.978, 0.904, 18.921], [0.345, 1.068, 22.389], [0.345, 10.095, 21.001], [0.294, 2.284, 18.694], [0.162, 8.398, 17.097], [1.976, 3.39, 19.04], [0.648, 1.467, 14.149], [0.341, 2.319, 20.805], [6.061, 0.878, 18.226], [9.143, 3.468, 19.123], [9.241, 9.921, 17.67], [9.151, 4.55, 16.677], [9.095, 10.42, 22.815], [3.839, 2.319, 20.805], [5.851, 4.68, 17.107], [0.347, 4.846, 21.002], [2.096, 10.42, 22.815], [0.374, 3.321, 16.975], [5.592, 2.362, 22.76], [0.736, 0.461, 17.766], [3.812, 7.396, 18.739], [2.098, 5.169, 22.816], [3.846, 1.068, 22.39], [9.092, 2.362, 22.76], [3.846, 4.846, 21.001], [5.593, 7.612, 22.763], [9.096, 3.733, 21.289], [5.76, 3.588, 19.005], [7.346, 1.069, 22.388], [3.844, 10.095, 21.001], [1.027, 9.494, 15.118], [5.957, 6.266, 15.593], [5.595, 8.983, 21.29], [2.096, 9.712, 16.959], [7.341, 2.321, 20.804], [5.378, 6.236, 18.417], [7.169, 7.344, 18.738], [9.096, 5.171, 22.815], [1.432, 6.286, 15.581], [7.346, 4.848, 20.999], [3.658, 0.369, 16.593], [2.849, 1.326, 11.527], [2.399, 5.556, 14.102], [7.095, 5.896, 13.143], [7.312, 0.648, 11.574], [7.489, 3.307, 16.951], [7.7, 5.731, 17.74], [7.822, 2.576, 14.673], [4.538, 0.116, 14.745], [7.942, 7.97, 13.006], [7.368, 8.74, 17.345], [4.05, 3.002, 14.156], [7.481, 7.433, 15.731], [3.873, 2.865, 18.883]]}, "structure_after_r2SCAN": {"cell_angstrom": [10.5, 10.5, 28.0], "elements": "Si O O Si Si O O O O Si O O O Si O Si O Si O O O O Si O Si Si Si Si O O Si O O O Si Si Si Si O O O O Si O O O Si O O O O O O O O Si O O O O O O O O O Si O Si O Si O Si O O O Hf O O Hf O Hf Hf Hf O O Hf Hf O Hf O O O Hf O Hf O O O O O Hf Hf O O Hf O Hf O O O O O O Hf Hf O O Hf O O O O O Hf O Hf O O O Hf O Hf O O O Hf Hf O O Hf O O O O O Li O Ca O O Li Li Li O Ca Li Li", "tags": "0111101011101010110111000111001100110100100001010011111111011110001000012122112121212112222112111121222122111121111221221211222222122112121121211111111111111", "positions_angstrom": [[6.169, 8.598, 8.565], [0.516, 9.817, 12.389], [10.09, 3.245, 9.685], [0.256, 8.351, 11.743], [7.767, 10.151, 14.796], [3.147, 6.063, 6.806], [3.008, 5.47, 11.093], [7.966, 6.501, 6.062], [5.363, 8.086, 9.827], [1.167, 10.389, 13.744], [10.125, 7.418, 12.914], [3.481, 0.656, 8.226], [5.944, 5.05, 10.949], [1.668, 5.991, 7.496], [1.783, 3.629, 14.509], [1.436, 3.488, 6.197], [4.759, 6.995, 12.025], [3.753, 0.302, 12.377], [7.749, 8.847, 8.756], [6.178, 3.787, 14.735], [5.089, 1.41, 10.227], [1.662, 7.679, 11.33], [9.06, 3.06, 6.542], [9.16, 4.525, 7.187], [2.323, 1.757, 8.413], [10.081, 4.046, 11.059], [4.502, 5.338, 11.744], [1.749, 6.274, 10.528], [2.502, 4.258, 5.184], [5.231, 5.897, 5.406], [8.675, 7.737, 9.55], [7.886, 0.748, 13.659], [0.892, 1.212, 8.935], [1.892, 6.64, 8.976], [7.384, 5.518, 11.493], [0.38, 2.949, 13.925], [6.396, 6.218, 6.55], [5.277, 8.379, 11.42], [6.425, 4.864, 7.487], [9.197, 1.808, 7.576], [6.18, 9.852, 15.24], [5.918, 7.503, 7.406], [6.14, 3.351, 6.91], [2.119, 2.193, 6.861], [5.834, 2.175, 7.98], [2.997, 2.886, 9.407], [3.899, 4.96, 5.833], [9.505, 3.435, 14.645], [10.445, 3.09, 5.602], [4.702, 3.563, 6.161], [3.854, 3.959, 16.52], [4.95, 1.053, 13.126], [0.397, 5.437, 10.829], [8.524, 4.387, 11.457], [4.075, 9.475, 11.568], [3.815, 2.407, 10.719], [4.252, 3.535, 11.751], [8.892, 0.954, 10.056], [7.493, 2.953, 6.028], [4.475, 5.172, 13.47], [7.898, 6.832, 10.695], [9.813, 8.474, 10.433], [0.266, 3.296, 12.332], [9.209, 6.753, 8.394], [0.376, 6.528, 6.575], [5.028, 0.92, 8.644], [6.635, 8.991, 11.999], [9.854, 1.72, 9.058], [5.696, 10.062, 8.144], [9.309, 6.097, 6.945], [1.32, 4.409, 7.557], [5.974, 5.312, 14.193], [7.344, 9.732, 20.779], [8.454, 0.31, 16.15], [2.09, 1.996, 22.545], [5.594, 3.368, 21.069], [9.016, 6.041, 15.422], [3.804, 8.146, 16.846], [3.846, 5.951, 22.172], [10.47, 5.332, 17.644], [2.094, 3.366, 21.072], [5.443, 9.55, 17.071], [9.093, 8.618, 21.072], [2.792, 10.432, 13.655], [5.597, 4.806, 22.596], [7.38, 1.925, 18.467], [0.506, 6.955, 18.525], [7.343, 7.206, 20.588], [0.346, 5.953, 22.172], [0.341, 7.205, 20.588], [9.094, 7.247, 22.545], [5.514, 8.39, 18.934], [10.364, 7.316, 14.914], [5.596, 10.056, 22.595], [1.869, 4.451, 16.663], [2.075, 8.424, 18.837], [9.13, 8.035, 18.964], [8.524, 8.694, 14.624], [2.091, 7.246, 22.547], [2.304, 5.868, 18.164], [2.093, 8.617, 21.073], [7.346, 5.953, 22.171], [3.839, 7.205, 20.589], [8.994, 0.573, 18.783], [0.344, 0.703, 22.17], [0.344, 9.73, 20.782], [0.308, 1.991, 18.473], [0.176, 8.13, 16.912], [1.994, 3.034, 18.848], [0.577, 1.329, 14.101], [0.34, 1.954, 20.586], [6.048, 0.536, 18.111], [9.14, 3.152, 18.904], [9.249, 9.638, 17.49], [9.131, 4.31, 16.511], [9.094, 10.056, 22.595], [3.838, 1.954, 20.586], [5.854, 4.376, 16.959], [0.346, 4.482, 20.782], [2.095, 10.055, 22.596], [0.369, 3.044, 16.76], [5.591, 1.998, 22.541], [0.745, 0.168, 17.599], [3.825, 7.073, 18.513], [2.097, 4.805, 22.597], [3.844, 0.704, 22.17], [9.091, 1.998, 22.541], [3.844, 4.481, 20.782], [5.592, 7.247, 22.544], [9.094, 3.368, 21.07], [5.759, 3.235, 18.788], [7.345, 0.704, 22.168], [3.843, 9.73, 20.782], [1.055, 9.311, 14.98], [5.952, 6.133, 15.57], [5.594, 8.618, 21.071], [2.126, 9.44, 16.8], [7.34, 1.957, 20.585], [5.382, 5.901, 18.287], [7.173, 7.048, 18.521], [9.095, 4.806, 22.595], [1.422, 6.089, 15.368], [7.345, 4.483, 20.78], [3.668, 0.126, 16.509], [2.861, 1.352, 11.514], [2.393, 5.435, 13.874], [7.091, 5.879, 13.107], [7.286, 0.65, 11.524], [7.489, 3.002, 16.742], [7.698, 5.403, 17.602], [7.787, 2.447, 14.565], [4.554, 0.027, 14.67], [7.98, 7.969, 12.827], [7.382, 8.46, 17.148], [4.068, 2.94, 14.084], [7.492, 7.289, 15.508], [3.873, 2.436, 18.66]]}, "run_times": ["melt and quench of 2 cells with the learned potential PET-MAD, 64 runs (157 atoms): 1,968 to 5,883 s each on 4 vCPUs (AMD EPYC, Intel Xeon).", "r²SCAN relaxation, 127 runs (157 atoms): 94 to 970 s each on 16 vCPUs (AMD EPYC, Intel Xeon).", "HSE06 single point, 4 runs (157 atoms): 369 to 795 s each on 16 vCPUs (AMD EPYC, Intel Xeon)."]}